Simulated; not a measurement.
{"formula": "LaAlO3", "space_group": "R-3c", "property": "point defect", "of": {"defect": "Si on Al's site"}, "method": {"name": "HSE06 supercell at one k-point, with the atoms relaxed from where r²SCAN left them after a search in PBEsol, and corrected for its size", "program": "VASP 6.6.1, with our DFT code for the band gap and the permittivities, and pydefect 0.10.1 for the correction", "known_error": "Twenty donors' levels were 0.13 eV from measured ones on average, but the eight deeper than 0.1 eV were 0.3 off and the worst 1.2; those tests had no relaxation in the hybrid."}, "notes": ["Charges from +1 to −1 were calculated, in a supercell of 80 atoms whose images lie 10.7 Å apart. There, at one mean-value k-point, away from Γ, VASP relaxed nine defect structures with PBEsol, and then, with r²SCAN, the best at each charge that the defect held. A relaxation stops, often at its first step in the second functional, once it is predicted to gain under 4 meV more in the first or 8 meV in the second, and that gain is counted. One that runs out of steps may have up to 50 meV left. The size correction (after Kumagai and Oba) uses a static permittivity of 26 to 29 by axis.", "Only the nearest neighbours are listed, so longer bonds may be left out.", "The remaining notes are on the crystal's structure and ground state.", "The gap in r²SCAN is typically 20 to 30% too narrow, by our tests."], "caution": "Some of these results are doubtful; see the notes after them.", "values": {"host_band_gap_eV": 5.43, "stable_charges": null, "transition_levels": [{"charges": "+1/0", "above_valence_band_eV": null, "below_conduction_band_eV": null}]}, "structure": {"cell": {"a": 5.368, "c": 13.11}, "sites": [["La", "6a", 0, 0, 0.25], ["Al", "6b", 0, 0, 0], ["O", "18e", 0.4704, 0, 0.25]], "relaxed_in": "r²SCAN", "starting_structure": "a measured one from the Crystallography Open Database"}, "ground_state": {"method": "r²SCAN", "program": "our DFT code", "energy_above_hull_meV_per_atom": 0, "magnetic_order": "none"}, "notes_on_the_results": {"notes": ["VASP then relaxed the perfect cell and two of the defect's structures in HSE06, on the same lattice. The perfect cell's atoms moved by up to 0.03 Å, which gained 0.05 eV, and the defect's structures were given the same moves beforehand. The valence-band top is the perfect cell's highest level, moved by r²SCAN's step from its k-point to the true top. The gap of 5.43 eV is HSE06's by our DFT code on r²SCAN's structure, plus the 0.12 eV by which relaxing widened it at the cell's k-point.", "The study in r²SCAN has these doubts. At a charge of 0 the electron settles on La, whose empty 4f levels r²SCAN puts too low, so that charge's energy and levels aren't settled. The hybrid started only from its structures, so a level beside a charge of 0 isn't settled here either.", "With r²SCAN, VASP also ran the states that are stable or nearly so in a larger supercell, of 200 atoms whose images lie 14.2 Å apart, but at a charge of 0, a carrier that was held in the first cell didn't stay localised there. So they all keep the first cell's energies, of which that state's is less sure than usual.", "As the Fermi level rises through the gap, the defect's charge seems to go from +1 to 0. (+1/0) is shallow: no deeper state of its electron was found, and a hydrogen-like model with a calculated band mass of 0.74 free-electron masses binds it by roughly 0.014 eV. No negative state was found to be stable in the gap (but no starting structure put a second electron into the first one's distortion).", "Counting from the valence-band top, the study from r²SCAN's energies, in HSE06's gap of 5.31 eV on r²SCAN's structure, has (+1/0) at 5.25 eV. That study's energy at a charge of 0 isn't plain r²SCAN's, whose self-interaction tends to spread a carrier. The trapped electron's energy is taken from its orbital, as calculated in the same structure without that carrier. Not all of that study's levels are settled.", "At a charge of +1, it has 6 O at 1.81 Å, where Al had 6 O at 1.91 Å.", "In HSE06 some of the charge is in a band at a charge of 0, so that state is left out.", "The defect's own relaxation in HSE06 gained 0.01 eV at +1.", "Much of the conduction-band bottom lies on La, whose 4f levels r²SCAN misplaces, so the defect's levels are less sure than usual. At a charge of −1 the extra electrons spread widely from each of the search's usual starting structures that settled in PBEsol, whose conduction band lies too low. So three distorted starting structures were relaxed again at a k-point where that band lies 0.26 eV higher. None gave a settled structure with those electrons localised in the gap. A DX centre isn't ruled out.", "These further numbers aren't settled. A state at a charge of 0 isn't counted, since some of the charge is in a band. If it is counted, then by HSE06's own states, at +1 and 0, (+1/0) lies 0.03 eV inside the conduction band. The energy of so spread an electron depends on the cell. At its one k-point, the perfect crystal's lowest empty level lies 0.49 eV above the conduction-band bottom, and the electron gains up to 0.15 eV by exchange with itself.", "HSE06 often makes so wide a gap too narrow, by a few tenths of an eV or, in the widest, by over 2 eV, so levels may lie further from one edge or both than is given, and one just inside the true gap may be missed."]}, "run_times": {"this_property": ["Our DFT code, r²SCAN single point (10 atoms, 108 k-points): 4 s on 4 vCPUs (AMD EPYC).", "Our DFT code, HSE06 single point with band energies (10 atoms, 4×4×4 k-mesh, bands at 1 k-point): 13 s on 16 vCPUs (AMD EPYC).", "Our DFT code, r²SCAN single point with band energies (10 atoms, 6×6×6 k-mesh, bands at 4 k-points): 5 s on 4 vCPUs (AMD EPYC).", "Our DFT code, r²SCAN DFPT Γ-point phonons, permittivity and Born charges with their ground state (10 atoms, 108 k-points, further k-points of its own for the field's response): 20 s on 16 vCPUs (Intel Xeon).", "pydefect, finite-size charge corrections, 14 runs: 2 to 6 s each on 4 vCPUs, summing to 40 s.", "Its runs, timed or not, include those on the perfect crystal, and the semilocal search for the defect's structures."]}}